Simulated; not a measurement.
{"formula": "YbGa", "space_group": "Pm-3m", "property": "orbital make-up of the electronic states", "method": {"name": "r²SCAN, with Löwdin's projections of the states", "program": "our DFT code", "known_error": "In our tests on 61 crystals, our DFT code and VASP agreed within 0.05 eV on a centre and 1 point on a share nine times in ten, but another choice of orbitals often changes a share by 10 to 60% of itself, and typically moves a centre by 0.1 eV, or by 0.3 for an early metal's d and 0.7 for a metal's p."}, "notes": ["Our DFT code projects the states on free atoms' orbitals, made orthogonal by Löwdin's method, and our own script averages over energy, so counts and shares are approximate.", "A shell's centre is the mean energy of the middle 80% of its filled states, over all its element's atoms, and its marks are the means around their 10% and 90% points. Its count includes its share of the bonds, so a formally empty shell has one too.", "Energies are from the Fermi level, and states are counted down to −12 eV, or −17 for Yb 5d, Ga 4s and Ga 4p. A shell may have gaps between its marks, so its centre is a mean and needn't be a level. Weight in a distant band can pull a mark far out, and the centre too.", "Densities of states are of both spins, and are converged to about 5%, except beside narrow peaks and in dips. Those at the Fermi level are averaged over about 0.1 eV, so beside a steep edge they take in its tail.", "The rest of the states lies in shells that aren't named, such as most elements' outer s, or in no orbital, as between the atoms. Most metals' empty p shells aren't projected on, so their neighbours' counts and shares take in part of that weight.", "The d shell of Yb is wide enough to take in part of the neighbours' states, so its weight in the filled states and at the Fermi level can be too high.", "These states are calculated without spin–orbit coupling, which would split Yb 4f.", "The remaining notes are on the crystal's structure and ground state.", "A real form can lie above another if it is made at high pressure or temperature. DFT can also misrank two forms, as r²SCAN puts rutile above anatase, and hcp Co above bcc.", "r²SCAN binds trivalent Yb too weakly, by about 0.6 eV for each Yb atom beyond its usual error, and divalent YbCl₂ by 0.4, in our tests against measurement. It also puts Yb's filled 4f levels too high, which narrows the gap of a compound of divalent Yb or closes it."], "caution": "The crystal's structure or ground state is in some doubt; see the notes after the results.", "structure": {"cell": {"a": 3.561}, "sites": [["Yb", "1a", 0, 0, 0], ["Ga", "1b", 0.5, 0.5, 0.5]], "relaxed_in": "r²SCAN", "starting_structure": "a measured one from the Crystallography Open Database"}, "values": {"filled_shells": {"Yb 5d": {"electrons_per_atom": 1.8, "centre_eV": -3.13, "lower_mark_eV": -6.7, "upper_mark_eV": -0.5}, "Yb 4f": {"electrons_per_atom": 13.7, "centre_eV": -0.39, "lower_mark_eV": -0.5, "upper_mark_eV": -0.3}, "Ga 4s": {"electrons_per_atom": 1.0, "centre_eV": -6.2, "lower_mark_eV": -7.7, "upper_mark_eV": -3.3}, "Ga 4p": {"electrons_per_atom": 2.0, "centre_eV": -1.84, "lower_mark_eV": -4.8, "upper_mark_eV": -0.4}}, "states_at_the_fermi_level_per_eV_per_atom": 0.82, "mean_states_per_eV_per_atom_in_ranges_from_the_fermi_level": {"−1.5 to 0 eV": 5.02, "−0.3 to 0 eV": 2.98, "0 to 0.3 eV": 0.62, "0 to 1.5 eV": 0.51}, "shares_at_the_fermi_level_percent": {"Yb 4f": 47, "Yb 5d": 26, "Ga 4p": 25, "Ga 4s": 1, "the rest": 2}, "states_at_the_fermi_level_per_eV_per_atom_of_its_element": {"Yb 5d": 0.42, "Yb 4f": 0.77, "Ga 4s": 0.023, "Ga 4p": 0.4}}, "ground_state": {"method": "r²SCAN", "program": "our DFT code", "energy_above_hull_meV_per_atom": 10, "magnetic_order": "none"}, "notes_on_the_results": {"notes": ["Within 1.5 eV of the Fermi level the density of states, per eV and atom and averaged over about 0.1 eV, is highest (27.91) at −0.40 eV. It stays above half of that from −0.47 to −0.28 eV. Within 1.5 eV of the Fermi level it is lowest (0.45) at +0.50 eV.", "The remaining notes are on the crystal's structure and ground state.", "The crystal's relaxation began in space group P4/mmm with 2 atoms in the primitive cell, and ended within 0.03 Å of the higher symmetry of space group Pm-3m.", "The crystal lies 10 meV per atom above another structure of this formula, one built by analogy with a form of CaIn, in space group I4/mmm.", "Spin–orbit coupling takes the ground state's density of states at the Fermi level from 0.82 to 1.77 per eV per atom. So large a change may come from a sharp peak, and is then unreliable."]}, "run_times": {"this_property": ["Our DFT code, r²SCAN single point with density of states (2 atoms, 10×10×10 k-mesh, 18×18×18 k-mesh for the density of states): 16 s on 4 vCPUs (AMD EPYC)."]}}